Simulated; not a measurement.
{"material": "amorphous Ge₃₄Sb₂₃Te₂₂Se₂₁", "family": "selector and phase-change alloys", "design": {"base": "Ge", "second": "Te", "second_percent": 22, "third": "Sb", "third_percent": 23, "fourth": "Se", "fourth_percent": 21}, "nominal_atomic_percent": {"Ge": 34.0, "Sb": 23.0, "Se": 21.0, "Te": 22.0}, "method": "One cell of this glass, which learned potentials quenched from the melt and DFT then relaxed. One cell's values scatter about the glass's. The melts were cooled under a load, which was chosen to bring six trial glasses near their measured densities. So fast a quench leaves more disorder than a real glass has, and the composition may really crystallise or unmix. VASP then calculated the cells in r²SCAN+rVV10 at one k-point, without spin. A cell counts as relaxed if no force is over 0.15 eV/Å. A learned potential proposes how the ions follow a strain or a field, and directions in which it slides are pinned. That can leave one cell's modulus a fifth too high. The moduli are Voigt's averages, an upper bound. Neighbours are counted within 0.4 Å of the sum of their covalent radii but not across four-membered rings, and their means are over the atoms. The mean bond length averages each kind of bond's median. The formation energy is from the elements' crystals and molecules, whose runs had their own cutoff and k-meshes, with no correction. The electrons' responses are plain r²SCAN's. The spectrum is of independent electrons on a finer mesh, with the empty bands raised by HSE06's shift. Tauc's line is fitted where α is 100,000 to 400,000 per cm. The index is at 1550 nm, from that spectrum alone. The index leaves out the defects' absorption, below the Tauc gap or under 0.25 eV in r²SCAN. A nearly gapless cell's index can be a fifth from the others'.", "check_against_measurements": {"summary": "Against measurements on chalcogenide films and glasses, this method's mean error, and its root-mean-square error in a change, were: density 3% low and 4% (32 cases, and 1 with no value); Young's modulus 14% low and 20% (32 cases); index 7% high and 11% (18 cases); dielectric constant κ 4% high and 24% (8 cases, and 2 with no value); Tauc gap 22% low and 29% (27 cases). Over amorphous materials of all sorts, they were 1% high and 2% for 50 bond lengths, and 1% high and 13% for 53 coordination numbers. Between like materials the Tauc gap did no better than predicting no change. There were too few cases to judge dielectric constant κ. No formation energy or thermal conductivity was compared.", "properties": {"density": {"bar": "met", "least_change_taken_as_resolved": "10%"}, "Young's modulus": {"bar": "missed, with an error in a change of 20%, against a bar of 13% and 44% for predicting no change", "least_change_taken_as_resolved": "22%"}, "refractive index": {"bar": "missed, with an error in a change of 11%, against a bar of 3.5% and 22% for predicting no change", "least_change_taken_as_resolved": "13%"}, "mean bond length": {"bar": "missed, with an error in a change of 2.7% among films, against a bar of 2% and 22% for predicting no change", "least_change_taken_as_resolved": "4%"}, "mean coordination number": {"bar": "missed, with an error in a change of 13% (15% among films), against a bar of 10% and 69% for predicting no change", "least_change_taken_as_resolved": "17%"}}, "failed": {"Tauc gap, between like materials": "an error in a change of 29%, against a bar of 9% and 24% for predicting no change"}}, "atoms_in_the_cell": {"Ge": 35, "Sb": 24, "Se": 22, "Te": 23}, "density_g_per_cm3": 5.408, "youngs_modulus_gpa": 24.386, "mean_coordination": 3.058, "mean_bond_length_angstrom": 2.689, "formation_energy_ev_per_atom": 0.003, "bulk_modulus_gpa": 21.384, "shear_modulus_gpa": 9.308, "failures": [], "structure_from_the_learned_potential": {"cubic_cell_side_angstrom": 14.525, "positions_angstrom": {"Ge": [[10.199, 3.885, 13.767], [14.437, 6.555, 6.154], [8.45, 9.559, 3.573], [10.435, 4.666, 9.985], [12.278, 13.121, 13.289], [1.596, 0.207, 7.251], [4.678, 4.58, 13.749], [5.115, 8.788, 2.159], [7.223, 1.739, 3.082], [12.64, 3.438, 10.204], [12.06, 7.058, 12.689], [0.885, 10.63, 8.494], [4.999, 0.839, 8.437], [5.477, 11.867, 0.712], [12.106, 13.265, 10.305], [8.312, 6.758, 12.05], [10.018, 12.895, 9.017], [4.709, 7.043, 10.987], [11.28, 5.445, 6.347], [1.633, 11.6, 5.021], [2.309, 2.204, 13.007], [11.352, 5.627, 2.307], [2.265, 13.348, 0.69], [2.11, 7.499, 1.543], [12.575, 13.036, 1.336], [3.933, 3.412, 5.496], [10.926, 9.576, 12.053], [12.257, 3.536, 5.138], [8.434, 12.433, 12.724], [4.331, 1.417, 11.649], [11.867, 11.765, 4.691], [14.287, 8.618, 4.808], [13.038, 14.102, 4.97], [5.151, 0.996, 1.964], [7.322, 6.007, 3.21]], "Sb": [[3.558, 6.557, 5.711], [4.539, 10.431, 4.185], [5.33, 8.767, 6.389], [6.247, 0.951, 14.046], [9.896, 0.585, 2.798], [14.264, 13.185, 8.683], [6.772, 12.107, 6.794], [6.584, 10.027, 10.249], [7.21, 0.293, 5.798], [3.343, 4.916, 10.033], [13.087, 10.299, 10.584], [12.448, 1.498, 6.85], [13.866, 5.12, 1.649], [12.576, 9.531, 2.978], [1.636, 8.679, 12.605], [8.306, 0.092, 10.136], [1.549, 13.277, 10.917], [7.364, 2.002, 8.154], [0.209, 11.313, 12.668], [9.407, 10.47, 9.908], [1.425, 1.483, 0.827], [0.183, 4.416, 4.466], [9.743, 11.842, 6.551], [11.081, 1.216, 10.724]], "Se": [[6.906, 7.315, 9.907], [1.767, 7.037, 7.563], [0.94, 14.057, 4.889], [6.942, 11.526, 3.964], [7.064, 10.279, 12.777], [3.025, 1.576, 9.5], [5.296, 3.723, 11.333], [7.417, 7.733, 5.145], [3.352, 9.498, 0.672], [12.768, 6.516, 7.83], [7.609, 13.363, 0.463], [8.695, 4.18, 11.688], [10.559, 12.333, 2.618], [10.529, 11.345, 13.723], [14.11, 10.546, 6.294], [2.002, 8.451, 3.941], [10.113, 9.473, 7.64], [9.904, 0.333, 5.403], [10.528, 7.004, 10.59], [4.096, 13.391, 2.424], [7.374, 8.931, 1.435], [5.407, 6.885, 13.254]], "Te": [[4.153, 0.646, 5.957], [5.089, 4.856, 7.684], [7.566, 3.191, 0.796], [4.051, 13.017, 13.23], [14.191, 7.61, 10.832], [9.879, 6.485, 0.347], [6.598, 3.723, 4.77], [1.998, 4.83, 13.049], [5.738, 13.058, 9.547], [4.777, 6.222, 2.431], [0.178, 0.964, 12.051], [13.953, 7.831, 0.833], [3.355, 2.791, 2.388], [9.148, 4.857, 7.663], [0.004, 11.453, 2.128], [0.451, 2.69, 7.346], [12.762, 4.324, 12.716], [3.464, 9.314, 10.544], [3.098, 11.781, 7.373], [12.904, 0.844, 2.631], [10.615, 0.755, 13.458], [10.211, 3.561, 3.467], [10.809, 7.197, 4.377]]}}, "structure_relaxed_by_dft": {"cubic_cell_side_angstrom": 14.601, "positions_angstrom": {"Ge": [[10.186, 3.899, 13.879], [14.465, 6.664, 6.185], [8.426, 9.674, 3.703], [10.512, 4.649, 10.035], [12.312, 13.173, 13.283], [1.694, 0.128, 7.275], [4.731, 4.581, 13.734], [5.145, 8.781, 2.132], [7.205, 1.75, 3.119], [12.789, 3.549, 10.24], [12.202, 7.037, 12.705], [0.825, 10.602, 8.491], [5.101, 0.801, 8.513], [5.466, 11.911, 0.688], [12.217, 13.253, 10.262], [8.47, 6.82, 12.093], [10.128, 13.082, 8.907], [4.784, 7.135, 11.057], [11.308, 5.49, 6.392], [1.624, 11.662, 5.113], [2.393, 2.18, 13.062], [11.358, 5.656, 2.338], [2.238, 13.389, 0.668], [2.129, 7.553, 1.599], [12.62, 13.159, 1.288], [3.968, 3.428, 5.615], [10.836, 9.552, 12.135], [12.35, 3.575, 5.233], [8.449, 12.411, 12.833], [4.455, 1.477, 11.692], [11.901, 11.863, 4.59], [14.257, 8.695, 4.815], [13.143, 14.184, 4.981], [5.121, 1.002, 1.938], [7.337, 6.087, 3.285]], "Sb": [[3.502, 6.601, 5.797], [4.453, 10.423, 4.147], [5.247, 8.837, 6.401], [6.318, 0.871, 14.09], [9.899, 0.738, 2.721], [14.397, 13.206, 8.723], [6.786, 12.18, 6.803], [6.649, 10.125, 10.333], [7.365, 0.286, 5.827], [3.323, 5.034, 10.098], [13.106, 10.195, 10.652], [12.526, 1.491, 6.902], [13.925, 5.172, 1.767], [12.564, 9.591, 2.948], [1.67, 8.643, 12.688], [8.497, 0.215, 10.214], [1.639, 13.182, 10.955], [7.478, 2.001, 8.175], [0.22, 11.265, 12.711], [9.5, 10.652, 9.956], [1.364, 1.456, 0.76], [0.216, 4.505, 4.535], [9.722, 11.838, 6.509], [11.32, 1.223, 10.67]], "Se": [[6.996, 7.379, 9.983], [1.705, 7.242, 7.605], [0.979, 14.127, 4.902], [6.818, 11.59, 3.968], [7.037, 10.311, 12.898], [3.11, 1.533, 9.59], [5.326, 3.819, 11.271], [7.395, 7.807, 5.245], [3.354, 9.543, 0.671], [12.785, 6.609, 7.861], [7.611, 13.376, 0.511], [8.777, 4.223, 11.761], [10.594, 12.498, 2.539], [10.581, 11.378, 13.829], [14.111, 10.648, 6.299], [1.914, 8.51, 3.959], [10.126, 9.542, 7.699], [10.046, 0.399, 5.34], [10.624, 7.024, 10.61], [4.092, 13.429, 2.401], [7.443, 8.97, 1.528], [5.408, 6.925, 13.337]], "Te": [[4.267, 0.652, 6.024], [5.083, 4.968, 7.729], [7.588, 3.141, 0.846], [4.107, 13.212, 13.302], [14.314, 7.522, 10.903], [9.888, 6.533, 0.387], [6.632, 3.752, 4.847], [2.043, 4.832, 13.046], [5.996, 13.102, 9.589], [4.786, 6.216, 2.455], [0.292, 0.786, 12.176], [14.106, 7.888, 0.834], [3.226, 2.675, 2.533], [9.17, 4.896, 7.741], [14.544, 11.572, 2.19], [0.455, 2.616, 7.439], [12.762, 4.329, 12.804], [3.54, 9.431, 10.654], [3.083, 11.864, 7.496], [12.966, 0.884, 2.64], [10.727, 0.788, 13.435], [10.237, 3.595, 3.601], [10.856, 7.234, 4.424]]}}, "run_times": ["melt and quench on a learned NEP in LAMMPS, and an anneal on PET-MAD-S 1.6, 6 runs (96 to 104 atoms): 788 to 988 s each on 4 vCPUs (AMD EPYC, Intel Xeon).", "r²SCAN+rVV10 relaxation in VASP, 6 runs (96 to 104 atoms): 399 to 1,199 s each on 16 vCPUs (AMD EPYC, Intel Xeon).", "r²SCAN response to a field in VASP, 3 runs (96 to 104 atoms): 2,030 to 2,713 s each on 16 vCPUs (AMD EPYC, Intel Xeon).", "r²SCAN+rVV10 force constants in VASP, 3 runs (96 to 104 atoms): 358 to 571 s each on 16 vCPUs (AMD EPYC, Intel Xeon).", "r²SCAN+rVV10 elastic constants in VASP, 6 runs (96 to 104 atoms): 617 to 1,210 s each on 16 vCPUs (AMD EPYC, Intel Xeon).", "HSE06 levels in VASP, 4 runs (96 to 104 atoms): 166 to 254 s each on 16 vCPUs (AMD EPYC, Intel Xeon).", "r²SCAN optical spectrum in VASP, 4 runs (96 to 104 atoms): 317 to 740 s each on 16 vCPUs (AMD EPYC, Intel Xeon).", "r²SCAN response to a field in VASP, with no result: 3,536 s on 16 vCPUs (Intel Xeon)."]}